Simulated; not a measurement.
{"material": "YGa₂ on AlSb(001)", "family": "metallic compounds on III–V and II–VI semiconductors", "design": {"semiconductor": "AlSb", "face": "(001)", "contact": "YGa2"}, "name": "YGa₂ on AlSb(001)", "semiconductor": "AlSb", "semiconductor_face": "(001)", "contact": "YGa2", "contact_structure": "relaxed from COD 1523117", "contact_space_group": "P6/mmm", "spin": "none, so any magnetic order is left out", "terminating_element": null, "segregated_element": null, "method": "Periodic cells of alternating semiconductor and contact, each with two interfaces and its own orientation of the contact, which takes the strain. The learned potential PET-MAD chose each cell's endings and arrangement. Our DFT code then relaxed all but the semiconductor's middle in r²SCAN (PAW, 480 eV). A barrier joins r²SCAN's Fermi level to the bulk's HSE06 band edges through the electrostatic potential in that middle, with spin–orbit coupling in the valence edge. It and the interface energy are means of the cell's two interfaces. The interface energy is against the bulk semiconductor and the strained contact, whose strain energy is the learned potential's, at the chemical potentials given, which are in the middle of any range that is left free, and against the pure element for any added atoms. That with no reservoir has each cell at the potentials that favour it least, of those that the two crystals allow. A relaxation has settled once its forces are under 0.12 eV/Å and the next step promises under 0.03 eV, or once they are under 0.35 eV/Å and two steps have gained under 0.03 eV.", "check_against_measurements": {"summary": "This method failed its comparison with measurements on such contacts. Against 47 published barriers of cleanly laid contacts on III–V crystals, nearly all pure metals and two on an antimony-covered face, it was 0.30 eV off (root mean square), and 0.19 eV too low on average. The difference between two contacts on one crystal was 0.22 eV off, which is worse than the 0.17 eV of predicting none, though the difference between two semiconductors under one metal did beat that. These compounds, the ordered alloys and interface energies are unchecked. So these values are this method's, and aren't known to be a real contact's.", "properties": {}}, "notes": ["with one cell, the barrier is that of the arrangement found, and another search could give a different one", "every interface is clean and at 0 K; the search lets the outer 3 to 4 Å of each crystal mix, which for a reactive metal can take up most or all of the contact, as that may be only 11 Å thick", "the search is short and can miss the lowest arrangement, and the barriers have no image lowering or band bending", "the k-mesh is shifted to leave out the zone's centre, so states at a band's very edge aren't sampled; a negative barrier means that the Fermi level lies in the band, and its size is rough", "VASP supplied the band edges' small steps from the k-mesh to the true extrema, and the spin–orbit shift"], "caution": "Some of these results are doubtful; see the notes after them.", "electron_barrier_eV": 0.58, "hole_barrier_eV": 0.99, "hse06_band_gap_eV": 1.57, "interface_energy_J_per_m2": 0.13, "interface_energy_with_no_reservoir_J_per_m2": 1.04, "values_are": "means over the cells", "cells_without_a_result": 0, "barrier_standard_error_eV": 0.25, "barrier_standard_error_is": "from the difference between a cell's two interfaces", "chemical_potentials_against_the_elements_eV": {"Al": -0.27, "Sb": -0.27, "Y": -1.18, "Ga": -0.59}, "cells": [{"contact_face": "(10-10)", "contact_strains_percent": [5.6, 4.7], "area_angstrom2": 38.2, "formula": "Al14Ga16Sb17Y11", "electron_barrier_eV": 0.58, "hole_barrier_eV": 0.99, "interface_energy_J_per_m2": 0.13, "rough_electron_barriers_at_the_semiconductors_upper_and_lower_faces_from_the_field_in_its_middle_eV": [0.83, 0.33], "k_mesh": [4, 4, 1], "largest_force_eV_per_angstrom": 0.105, "relaxation_settled": true, "thickest_mixed_layer_angstrom": 1.2, "contact_atoms": 27, "contact_atoms_over_3.6_angstrom_from_the_semiconductors": 19, "structure_from_the_learned_potential": {"lattice_angstrom": [[4.37, 4.37, 0.0], [-4.37, 4.37, 0.0], [3.931, -0.034, 40.222]], "species": ["Ga", "Ga", "Ga", "Ga", "Y", "Y", "Sb", "Sb", "Al", "Al", "Sb", "Sb", "Al", "Al", "Sb", "Sb", "Al", "Al", "Sb", "Sb", "Al", "Al", "Sb", "Sb", "Al", "Al", "Sb", "Sb", "Al", "Al", "Sb", "Sb", "Al", "Al", "Sb", "Sb", "Y", "Sb", "Y", "Y", "Ga", "Ga", "Ga", "Ga", "Y", "Y", "Ga", "Ga", "Ga", "Ga", "Y", "Y", "Ga", "Ga", "Ga", "Ga", "Y", "Y"], "cartesian_positions_angstrom": [[2.106, 2.207, -13.789], [2.105, 6.585, -13.79], [-1.606, 4.395, -12.752], [2.769, 4.396, -12.766], [0.158, 6.584, -11.563], [0.158, 2.209, -11.562], [-2.206, 4.391, -10.114], [2.164, 4.39, -10.122], [-0.04, 4.368, -8.495], [4.325, 4.368, -8.496], [0.003, 2.183, -6.972], [0.003, 6.554, -6.973], [-2.185, 2.185, -5.408], [2.185, 2.185, -5.408], [-2.185, 4.37, -3.863], [2.185, 4.37, -3.863], [0.0, 0.0, -2.318], [0.0, 4.37, -2.318], [0.0, 2.185, -0.772], [0.0, 6.555, -0.772], [2.185, 6.555, 0.772], [2.185, 2.185, 0.772], [-2.185, 4.37, 2.318], [2.185, 4.37, 2.318], [0.0, 0.0, 3.863], [0.0, 4.37, 3.863], [0.0, 2.185, 5.408], [0.0, 6.555, 5.408], [-2.186, 2.276, 6.949], [2.184, 2.089, 6.948], [2.186, 4.367, 8.315], [-2.186, 4.367, 8.656], [0.219, 4.366, 10.042], [4.15, 4.367, 10.048], [0.015, 6.552, 11.624], [-0.004, 2.184, 11.626], [-2.184, 4.378, 12.277], [2.182, 4.362, 13.555], [-0.009, 6.551, 14.787], [-0.008, 2.188, 14.788], [-2.212, 4.372, 15.384], [2.147, 4.37, 16.108], [-2.138, 2.322, 17.009], [-2.136, 6.42, 17.013], [-0.052, 4.364, 18.239], [0.023, 8.74, 18.208], [-2.386, 6.519, 19.424], [1.983, 6.578, 19.42], [2.326, 4.364, 20.505], [-2.051, 4.362, 20.58], [-0.076, 6.559, 21.739], [-0.077, 2.167, 21.74], [1.908, 4.361, 22.9], [-2.461, 4.361, 22.95], [2.277, 6.537, 24.061], [-2.094, 6.556, 24.061], [-0.119, 8.732, 25.194], [-0.11, 4.362, 25.179]]}, "structure_relaxed_in_r2scan": {"lattice_angstrom": [[4.37, 4.37, 0.0], [-4.37, 4.37, 0.0], [4.011, -0.02, 40.043]], "species": ["Ga", "Ga", "Ga", "Ga", "Y", "Y", "Sb", "Sb", "Al", "Al", "Sb", "Sb", "Al", "Al", "Sb", "Sb", "Al", "Al", "Sb", "Sb", "Al", "Al", "Sb", "Sb", "Al", "Al", "Sb", "Sb", "Al", "Al", "Sb", "Sb", "Al", "Al", "Sb", "Sb", "Y", "Sb", "Y", "Y", "Ga", "Ga", "Ga", "Ga", "Y", "Y", "Ga", "Ga", "Ga", "Ga", "Y", "Y", "Ga", "Ga", "Ga", "Ga", "Y", "Y"], "cartesian_positions_angstrom": [[2.176, 2.198, -13.674], [2.176, 6.574, -13.674], [-1.588, 4.386, -12.663], [2.783, 4.386, -12.671], [0.226, 6.574, -11.498], [0.226, 2.202, -11.498], [-2.194, 4.386, -10.058], [2.176, 4.386, -10.064], [-0.041, 4.37, -8.487], [4.328, 4.37, -8.488], [-0.001, 2.184, -6.951], [-0.001, 6.554, -6.951], [-2.185, 2.185, -5.408], [2.185, 2.185, -5.408], [-2.185, 4.37, -3.863], [2.185, 4.37, -3.863], [0.0, 0.0, -2.318], [0.0, 4.37, -2.318], [0.0, 2.185, -0.772], [0.0, 6.555, -0.772], [2.185, 6.555, 0.772], [2.185, 2.185, 0.772], [-2.185, 4.37, 2.318], [2.185, 4.37, 2.318], [0.0, 0.0, 3.863], [0.0, 4.37, 3.863], [0.0, 2.185, 5.408], [0.0, 6.555, 5.408], [-2.187, 2.274, 6.958], [2.183, 2.094, 6.957], [2.166, 4.368, 8.284], [-2.196, 4.37, 8.652], [0.229, 4.368, 10.039], [4.112, 4.368, 10.021], [-0.023, 6.561, 11.606], [-0.031, 2.174, 11.606], [-2.203, 4.372, 12.189], [2.137, 4.362, 13.388], [-0.028, 6.548, 14.744], [-0.028, 2.185, 14.744], [-2.191, 4.367, 15.432], [2.224, 4.367, 15.978], [-2.278, 2.265, 16.945], [-2.278, 6.47, 16.946], [-0.08, 4.367, 18.104], [0.005, 8.737, 18.131], [-2.082, 6.534, 19.364], [2.288, 6.569, 19.363], [2.028, 4.367, 20.398], [-2.331, 4.366, 20.462], [-0.016, 6.549, 21.678], [-0.016, 2.182, 21.678], [2.259, 4.366, 22.817], [-2.114, 4.366, 22.857], [2.137, 6.545, 23.957], [-2.233, 6.556, 23.957], [-0.013, 8.736, 25.125], [-0.008, 4.366, 25.126]]}}], "notes_on_the_results": {"notes": ["in cell 1 the two interfaces together are rich in the semiconductor's anions, as the search could choose among a face's endings and add atoms; a real contact with fewer to draw on could have another barrier", "the search could add or remove atoms at the chemical potentials given, as if from a reservoir, and the interface energy includes what that gained; had the two crystals been their only source, with pure elements left over, the same cells would give 1.04 J/m², or less if those elements reacted in turn"]}, "run_times": ["structure search with the learned potential PET-MAD, 2 runs (58 to 121 atoms): 469 to 805 s each on 16 vCPUs (AMD EPYC).", "r²SCAN relaxation in our DFT code (58 atoms): 53 s on 16 vCPUs (Intel Xeon).", "r²SCAN single point in our DFT code (58 atoms): 127 s on 16 vCPUs (Intel Xeon)."]}